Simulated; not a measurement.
{"formula": "Tl2HgUCl6", "space_group": "P1", "property": "relaxed structure and formation energy", "method": {"name": "r²SCAN+U (U = 1 eV on uranium)", "program": "dft", "known_error": "On oxides and halides of Ce and uranium in our tests, it missed measured formation enthalpies by 0.04 eV per atom on average."}, "notes": ["A learned potential took the relaxation's first steps, and DFT finished it. No distortion of lower symmetry was looked for, except any that an order of spins or orbitals brings, so the crystal may be unstable against one.", "The values with spin–orbit coupling rest on a further run, with no atom moved and the spins started along c. All the others leave it out.", "The hull is built from a list of measured and predicted phases of these elements, in the same method. Most of those were relaxed by a learned potential and then loosely by DFT, which in a few left the potential's cell as it was.", "The energies of the metals with a U, and of O₂, F₂ and Cl₂, each have a shift that is fitted to measured formation enthalpies.", "A label such as Tl1 counts that element's sites, in the structure's order.", "Our list of phases has no other structure of this formula, so none was compared.", "The moments on uranium are the spins alone, without the orbital moment, which opposes the spin and is usually as large or larger. The real moments on uranium, and their order, may be quite different, or they may vanish.", "Uranium has no stable isotope, so this crystal is radioactive.", "The formation energy isn't corrected for spin–orbit coupling.", "In our tests on UO₂, CeO₂ and CeF₃, the gap in r²SCAN+U was about 1 to 3 eV too narrow (against the measured gaps in Chen and Kaltsoyannis, J. Phys. Chem. C 126, 11426, 2022; Lukens et al., Chemical Science, 2023; and Itoh et al., Journal of Luminescence, 2009).", "With spin–orbit coupling a gap in r²SCAN+U is usually too narrow, so it needn't be nearer the real one than the gap without.", "r²SCAN+U can choose the wrong magnetic order, or give one to a crystal that really has none."], "caution": "Some of these results are doubtful; see the notes after them.", "structure": {"cell": {"a": 7.297, "b": 7.462, "c": 8.415, "alpha": 67.25, "beta": 67.31, "gamma": 68.4}, "sites": [["Tl", "1a", 0, 0, 0], ["Tl", "1a", 0.4014, 0.4424, 0.5947], ["Hg", "1a", 0.155, 0.1486, 0.5293], ["U", "1a", 0.6363, 0.6237, 0.0425], ["Cl", "1a", 0.0224, 0.6496, 0.8674], ["Cl", "1a", 0.2489, 0.6192, 0.2315], ["Cl", "1a", 0.4995, 0.9697, 0.8246], ["Cl", "1a", 0.6268, 0.8039, 0.2601], ["Cl", "1a", 0.6657, 0.4213, 0.8351], ["Cl", "1a", 0.7586, 0.2801, 0.2729]], "relaxed_in": "r²SCAN+U (U = 1 eV on uranium)", "before_relaxation": {"source": "a calculated one from the Alexandria database", "space_group": "R3", "cell": {"a": 7.945, "c": 22.017}, "sites": [["Tl", "3a", 0, 0, 0], ["Tl", "3a", 0, 0, 0.4696], ["Hg", "3a", 0, 0, 0.1656], ["U", "3a", 0, 0, 0.6588], ["Cl", "9b", 0.0476, 0.6183, 0.2534], ["Cl", "9b", 0.0737, 0.3802, 0.3928]]}}, "values": {"formation_energy_eV_per_atom": -1.506, "energy_above_hull_meV_per_atom": 54, "band_gap_eV": 1.72, "gap_is_direct": false, "least_direct_gap_eV": 1.73, "density_g_per_cm3": 4.67, "volume_Å3_per_atom": 37.68, "magnetic_order": "ferromagnetic", "kind_of_order_is_decided_in_this_method": false, "net_moment_μB_per_formula_unit": 2.0, "band_gap_with_spin_orbit_eV": 1.59, "dimensions_of_bonding": 3, "is_polar": true, "nearest_neighbours_Å": {"U–Cl": 2.62, "Tl–Cl": 3.13, "Tl–Hg": 3.5}, "neighbours": {"Tl1 and Tl2": "6 Cl at 3.13 to 3.43 Å and 1 Hg at 3.50 to 3.60 Å", "Hg": "2 Tl at 3.50 and 3.60 Å (82° apart)", "U": "6 Cl at 2.62 to 2.67 Å [UCl₆ octahedron, angles 86 to 95°]", "Cl1, Cl2, Cl3, Cl4, Cl5 and Cl6": "1 U at 2.62 to 2.67 Å and 2 Tl at 3.13 to 3.43 Å"}, "lowest_mixture_of_other_formulas": [{"formula": "Tl2UCl6", "space_group": "P2_1/c", "share_of_atoms": 0.9, "formation_energy_eV_per_atom": -1.733, "structure_is_from": "Alexandria"}, {"formula": "Hg", "share_of_atoms": 0.1}], "energy_above_that_mixture_meV_per_atom": 54}, "notes_on_the_results": {"notes": ["The crystal's relaxation moved far from the starting structure.", "The crystal's relaxation began in space group R3 with 10 atoms in the primitive cell, and didn't keep that symmetry.", "Through its 6 Cl, Tl1 shares edges with 3 U, and corners with 6 Tl (Tl–Cl–Tl 90 to 157°). Through its 6 Cl, Tl2 shares a face with 1 U, and corners with 6 Tl (Tl–Cl–Tl 90 to 157°) and 3 U. Through its 6 Cl, U shares a face with 1 Tl, edges with 3 Tl, and corners with 3 Tl. That count leaves out Hg.", "The formation energy is relative to hcp Tl, solid Hg, uranium's fitted energy and Cl₂'s fitted energy.", "The magnetic order is undecided, since the lowest states are too close to rank with confidence. The spins lie 7.3 Å or more apart and hardly couple, so they would be paramagnetic at all but the lowest temperatures.", "Occupations of the f shells' natural orbitals, out of 1 for each spin, with U = 1 eV on uranium: U, majority 1.00 × 2, 0.13 × 2, 0.09, 0.06, 0.00 and minority 0.10, 0.09 × 2, 0.04, 0.03 × 2, 0.00. These 5f orbitals are found without spin–orbit coupling, which would mix them, so the real states are combinations of them.", "The electrons with a U may settle in several states, and this is the lowest that a search found in this cell. The orbitals with a U have less symmetry than the starting structure, and the atoms were free to follow. An order of f orbitals can distort a crystal far more here than it really does.", "The band gap is indirect, from a point near k = (0.22, 0.16, 0.07) to the zone-boundary point k = (0.5, 0.5, 0). Both edges of the gap belong to the majority spin. The least direct gap within one spin lies at a point near k = (0.22, 0.16, 0). Here k is in the reciprocal axes of the conventional cell."]}, "run_times": {"relaxation_and_ground_state": ["The learned potential PET-OMat, first guess at the structure, which DFT may not use (10 atoms): 8 s on 4 vCPUs (AMD EPYC).", "r²SCAN+U single point, 16 runs (10 atoms): from 52 s (36 k-points, light settings) to 7.0 min (3×3×3 k-mesh, spin-polarised) on 4 vCPUs (Intel Xeon), summing to 50 min.", "r²SCAN+U single point, 21 runs (spin-polarised, light settings): from 20 s (20 atoms, 18 k-points) to 2.6 min (20 atoms, 64 k-points) on 16 vCPUs, summing to 24 min.", "r²SCAN+U search for the lowest filling of the orbitals, 3 runs (10 atoms, spin-polarised, light settings): from 1.8 min (8 k-points) to 9.7 min (2×2×2 k-mesh) on 4 vCPUs (Intel Xeon), summing to 14 min.", "r²SCAN+U relaxation, unconverged, 2 runs (spin-polarised, 30 steps): 18 min (10 atoms, 3×3×3 k-mesh) and 39 min (20 atoms, 16 k-points) on 16 vCPUs (Intel Xeon).", "r²SCAN+U relaxation, 8 runs (spin-polarised): from 2.8 min (10 atoms, 36 k-points, 2 steps) to 16 min (20 atoms, 60 k-points, 2 steps) on 16 vCPUs (Intel Xeon), summing to 78 min.", "r²SCAN+U single point with band energies, 3 runs (10 atoms, spin-polarised): from 35 s (3×3×3 k-mesh, bands at 19 k-points) to 3.2 min (5×5×5 k-mesh, bands at 127 k-points) on 16 vCPUs, summing to 4.8 min.", "r²SCAN+U+SOC single point with band energies, 2 runs (10 atoms, 3×3×3 k-mesh): 3.8 min (bands at 19 k-points) and 22 min (with a search for the band edges over many further k-points) on 16 vCPUs (Intel Xeon).", "Together these used 55 vCPU-hours."]}}